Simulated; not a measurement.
{"formula": "Ir4Zn5", "space_group": "I4/mmm", "property": "relaxed structure and formation energy", "method": {"name": "r²SCAN", "program": "dft", "known_error": "On alloys and other crystals with few anions or none in our tests, it missed measured formation enthalpies by 0.05 eV per atom and volumes by 1.5% on average. Its competing phases and elements may have used any of our builds. Put on one zero, their energies agreed within 0.13 meV per atom in nine of ten, but about one magnetic run in fifty ended in another state."}, "notes": ["A learned potential took the relaxation's first steps, and DFT finished it. No distortion of lower symmetry was looked for, except any that an order of spins or orbitals brings, so the crystal may be unstable against one.", "The values with spin–orbit coupling rest on a further run, with no atom moved. All the others leave it out.", "The hull is built from a list of measured and predicted phases of these elements, in the same method. Most of those were relaxed by a learned potential and then loosely by DFT, which in a few left the potential's cell as it was.", "In our tests the cohesive energies of 22 transition metals missed by 0.4 eV per atom on average, and a compound carries its elements' errors in proportion.", "The states at the Fermi level are averaged over about 0.1 eV.", "A label such as Zn1 counts that element's sites, in the structure's order.", "The formation energy is relative to fcc Ir and hcp Zn.", "Our list of phases has no other structure of this formula, so none was compared."], "values": {"formation_energy_eV_per_atom": -0.163, "energy_above_hull_meV_per_atom": 96, "cohesive_energy_eV_per_atom": 4.15, "band_gap_eV": 0.0, "states_at_fermi_level_per_eV_per_atom": 0.53, "unenhanced_sommerfeld_coefficient_mJ_per_K2_per_mol_of_atoms": 1.25, "density_g_per_cm3": 14.7, "volume_Å3_per_atom": 13.75, "magnetic_order": "none", "formation_energy_with_spin_orbit_eV_per_atom": -0.156, "band_gap_with_spin_orbit_eV": 0.0, "states_at_fermi_level_with_spin_orbit_per_eV_per_atom": 0.55, "dimensions_of_bonding": 3, "is_polar": false, "nearest_neighbours_Å": {"Ir–Zn": 2.64}, "neighbours": {"Ir": "7 Zn (3 at 2.64 and 4 at 2.69 Å) and 5 Ir (1 at 2.71 and 4 at 2.73 Å) [cuboctahedron]", "Zn1": "4 Ir at 2.64 Å and 8 Zn at 2.73 Å [cuboctahedron]", "Zn2": "6 Ir (2 at 2.64 and 4 at 2.69 Å) and 6 Zn (2 at 2.66, 2 at 2.70 and 2 at 2.73 Å) [cuboctahedron]"}, "lowest_mixture_of_other_formulas": [{"formula": "IrZn", "space_group": "C2/m", "share_of_atoms": 0.711, "formation_energy_eV_per_atom": -0.24, "structure_is_from": "OQMD"}, {"formula": "Ir4Zn9", "space_group": "I4/mmm", "share_of_atoms": 0.289, "formation_energy_eV_per_atom": -0.305, "structure_is_from": "our own calculations"}], "energy_above_that_mixture_meV_per_atom": 96}, "structure": {"cell": {"a": 7.979, "c": 3.888}, "sites": [["Ir", "8i", 0.3304, 0, 0], ["Zn", "2a", 0, 0, 0], ["Zn", "8h", 0.3306, 0.3306, 0]], "relaxed_in": "r²SCAN", "before_relaxation": {"source": "a calculated one from the Alexandria database", "space_group": "I4/mmm", "cell": {"a": 8.072, "c": 3.929}, "sites": [["Ir", "8i", 0.3309, 0, 0], ["Zn", "2a", 0, 0, 0], ["Zn", "8h", 0.3305, 0.3305, 0]]}}, "notes_on_the_results": {"notes": ["No lower state came from starting with parallel or opposed spins. The first, coarse run had moments, which died in the relaxation."]}, "run_times": {"relaxation_and_ground_state": ["The learned potential PET-MAD, first guess at the structure, which DFT may not use (9 atoms): 11 s on 4 vCPUs (AMD EPYC).", "r²SCAN single point, 10 runs: from 9 s (9 atoms, 320 k-points, light settings) to 43 s (18 atoms, 160 k-points, spin-polarised, light settings) on 4 vCPUs (Intel Xeon), summing to 3.9 min.", "r²SCAN single point (18 atoms, 160 k-points, spin-polarised, light settings): 19 s on 16 vCPUs (Intel Xeon).", "r²SCAN relaxation, 3 runs (9 atoms): from 8 s (1,029 k-points, 4 steps) to 10 s (320 k-points, spin-polarised, 6 steps) on 16 vCPUs, summing to 27 s.", "r²SCAN single point with band energies (9 atoms, 360 k-points, bands at 229 k-points): 7 s on 16 vCPUs (AMD EPYC).", "r²SCAN single point with density of states (9 atoms, 192 k-points, 1,536-point k-mesh for the density of states): 24 s on 4 vCPUs (Intel Xeon).", "r²SCAN+SOC single point with density of states (9 atoms, 192 k-points, 1,536-point k-mesh for the density of states): 18 s on 16 vCPUs (AMD EPYC).", "Together these used 37 vCPU-minutes."]}}